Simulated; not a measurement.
{"material": "amorphous SiO₂/largely crystalline HfO₂ with an oxide layer of 75% Eu and 25% Ga", "family": "dipole layers between amorphous silica and largely crystalline hafnia", "design": {"dopant": "Ga", "codopant": "Eu", "share": 75}, "added_cations_1e14_per_cm2": {"Eu": 5.44, "Ga": 1.81}, "method": "Learned potentials made this structure. NEP89 quenched the two films, and PET-MAD relaxed them, and then, with every mass set to 25 u, melted the middle of the stack at 5000 K, held it at 3200 K for 4.5 ps, cooled it to 1400 K in 9 ps and then to 100 K, and relaxed it. r²SCAN in VASP at 420 eV (PAW, Γ point, dipole correction) then relaxed it for up to 12 steps, towards 0.12 eV/Å. Atoms tagged 0 stayed where the potentials put them, and those tagged 2 moved as one body. A threshold shift is the vacuum step of a blank, which is the same stack with a layer of HfO₂, less this stack's. The learned potential is poor for open 4f shells, so it melted Y in place of Eu, and only the DFT relaxation tells the two apart. There Eu is trivalent, with its 4f electrons held in the core, so their levels are left out of the gap. Our DFT code has no PAW file of Eu, Gd or Yb with 4f in the core, so VASP calculated these cells. The undoped ones are our DFT code's.", "check_against_measurements": "This method missed its check: for six elements, differences between mean shifts were 0.32 V off, where 0.25 was allowed and predicting no change gives 0.44. That supports a large change's direction, and not its size. The other quantities are unchecked. No measured shift was compared for Eu. No measured shift was compared for Ga.", "limits": "There is no silicon channel, gate metal or fixed charge, and the layer was put at the interface by hand. The potentials have no explicit long-range electrostatics. PET-MAD's energies favour large dipoles more than r²SCAN's do, so it probably exaggerates differences between layers. The slab's free faces can set its gap. The melt's height is fixed by an assumed volume for each oxide, which the added thickness mostly repeats.", "note": "This is one small glass. Its step scatters from glass to glass by 0.6 to 1.2 V, depending on the layer, so only the mean of many is a prediction. A state's shares are of its weight inside VASP's PAW spheres, and another division would give other shares.", "zero_of_the_shifts": "The blank only adds HfO₂ to HfO₂, which should shift nothing, yet its vacuum step lies 0.26 ± 0.05 V from that of the stack with no layer, for an unknown cause. So the zero of these shifts is unsure by about that much, and those from the blank were mostly more negative than the measured ones.", "threshold_shift_of_all_cells_V": {"mean": -0.338, "standard_error": 0.074, "cells": 128, "mean_from_the_stack_with_no_layer": -0.073}, "r2SCAN": {"vacuum_step_hafnia_less_silica_eV": -1.335, "slab_gap_eV": 3.373, "highest_filled_state_shares": {"O": 0.91, "Si": 0.0, "Hf": 0.05, "Eu": 0.03, "Ga": 0.01}, "lowest_empty_state_shares": {"O": 0.57, "Si": 0.4, "Hf": 0.0, "Eu": 0.02, "Ga": 0.0}, "threshold_shift_V": -0.588, "largest_force_left_eV_per_angstrom": 0.27, "dopants": {"Eu": {"effective_coordination_number": 5.56, "oxygen_bond_angstrom": 2.307, "share_of_its_oxygens_on_Si": 0.36, "share_of_its_oxygens_on_Hf": 0.61}, "Ga": {"effective_coordination_number": 3.94, "oxygen_bond_angstrom": 1.847, "share_of_its_oxygens_on_Si": 0.62, "share_of_its_oxygens_on_Hf": 0.12}}, "Si_O_Si_bridges": 41, "oxygens_on_one_Si": 13, "O_O_bonds": 0}, "structure_from_the_learned_potentials": {"cell_angstrom": [10.5, 10.5, 29.0], "elements": "O O O O O Si O Si O O O O Si O Si O Si O Si O O O O Si O Si Si Si O Si O O O Si O Si Si O Si Si O O Si O O Si O Si O O O O O O O Si Si O O O O Si O O O O O O Si O O Si O O O O Hf O Hf Hf Hf Hf O O O O O O O Hf O O O O O O Hf O Hf Hf O O O O O O Hf O O O O Hf O Hf O O O Hf O Hf O O O O Hf O O O O O Hf Hf Hf O O Hf Hf O O Hf O Hf Hf Hf Eu O Eu O Ga Eu O O O O Eu Ga O O O O O Eu Eu O", "tags": "11101000101010011001111111101001000111111101001000110011101000000100001011211122222121222121112122121111212211212121222222112212221211111211211211111111111111111111", "positions_angstrom": [[3.719, 0.588, 13.596], [2.268, 7.887, 10.066], [4.424, 5.421, 12.222], [7.817, 4.798, 7.993], [10.192, 3.694, 12.093], [1.522, 1.25, 6.242], [5.402, 3.393, 7.736], [4.64, 0.647, 6.373], [5.484, 0.59, 10.649], [2.52, 8.545, 5.422], [4.252, 4.426, 9.807], [1.077, 5.396, 6.723], [4.94, 10.352, 9.36], [9.558, 6.74, 7.954], [8.636, 4.002, 6.837], [9.275, 1.024, 9.056], [2.357, 8.156, 11.743], [3.071, 0.876, 6.128], [10.462, 2.067, 8.596], [1.206, 9.308, 12.073], [1.843, 6.886, 12.74], [7.546, 6.847, 9.614], [2.737, 2.763, 14.557], [8.901, 4.664, 11.642], [1.618, 2.066, 12.37], [1.801, 6.115, 14.18], [7.055, 8.242, 10.238], [1.106, 8.886, 6.14], [7.59, 3.79, 11.887], [4.436, 5.568, 5.741], [0.708, 10.421, 5.679], [0.645, 2.652, 9.902], [4.964, 9.688, 5.74], [10.241, 6.297, 6.535], [1.336, 2.779, 5.637], [10.452, 9.954, 12.838], [3.758, 4.262, 11.333], [8.369, 9.27, 10.008], [3.123, 2.027, 13.199], [9.1, 0.098, 10.308], [3.804, 8.621, 12.173], [9.322, 4.962, 10.078], [2.011, 4.146, 6.269], [9.259, 8.976, 13.128], [1.316, 8.785, 7.766], [4.153, 4.334, 8.221], [2.129, 4.39, 11.23], [5.995, 3.208, 6.212], [0.04, 7.7, 5.757], [4.352, 5.691, 7.362], [8.987, 6.04, 12.415], [0.903, 4.797, 14.44], [7.597, 3.036, 6.106], [9.241, 5.176, 5.867], [3.31, 10.083, 9.385], [1.053, 3.21, 11.342], [4.806, 5.372, 13.818], [9.753, 3.099, 7.578], [5.621, 4.044, 14.17], [5.626, 4.54, 5.347], [3.855, 8.33, 7.661], [4.02, 8.399, 6.031], [4.667, 7.1, 5.295], [5.421, 1.825, 5.608], [1.115, 1.322, 7.787], [5.838, 8.913, 9.416], [2.792, 3.655, 7.622], [5.012, 0.698, 7.958], [2.661, 8.774, 8.683], [3.067, 4.83, 5.227], [4.034, 2.835, 12.081], [8.626, 5.834, 8.923], [4.529, 8.055, 16.61], [6.039, 8.68, 19.442], [2.179, 2.132, 23.772], [0.616, 7.724, 17.931], [3.561, 4.398, 19.34], [9.246, 0.744, 20.198], [7.428, 8.53, 23.345], [2.177, 5.944, 22.249], [0.428, 8.531, 23.347], [0.429, 3.28, 23.347], [7.429, 7.057, 21.957], [8.824, 8.659, 19.557], [0.428, 9.782, 21.762], [10.341, 5.352, 17.393], [0.429, 1.808, 21.957], [5.679, 7.385, 23.771], [0.429, 4.532, 21.764], [6.375, 7.641, 15.768], [9.176, 9.824, 23.718], [2.059, 5.69, 20.147], [3.07, 5.639, 17.721], [2.038, 0.568, 20.178], [9.177, 2.132, 23.77], [9.613, 9.218, 16.215], [3.929, 8.53, 23.348], [7.427, 1.807, 21.956], [7.451, 7.213, 19.339], [5.678, 5.944, 22.249], [5.536, 1.554, 16.072], [8.919, 5.843, 20.013], [4.234, 0.282, 18.001], [0.71, 2.126, 16.241], [2.178, 7.383, 23.773], [1.667, 3.409, 19.054], [5.677, 0.694, 22.246], [9.178, 7.383, 23.772], [7.693, 7.09, 17.385], [3.888, 3.165, 17.728], [3.926, 4.53, 21.766], [0.449, 1.81, 19.555], [7.428, 9.781, 21.761], [5.542, 1.975, 18.048], [3.926, 9.78, 21.764], [0.234, 0.406, 14.128], [2.176, 9.825, 23.721], [2.177, 0.695, 22.247], [0.428, 7.058, 21.958], [9.178, 0.695, 22.246], [5.678, 2.134, 23.772], [5.677, 4.576, 23.723], [1.297, 7.075, 15.457], [5.766, 0.68, 20.106], [7.428, 3.279, 23.347], [3.928, 1.808, 21.958], [0.328, 0.341, 18.223], [3.928, 7.056, 21.961], [7.426, 4.531, 21.764], [2.175, 4.574, 23.724], [4.245, 9.701, 19.604], [9.178, 5.944, 22.248], [7.574, 10.284, 19.539], [7.273, 0.494, 17.775], [6.106, 5.777, 19.899], [2.607, 7.557, 17.217], [0.576, 0.058, 16.234], [9.178, 4.573, 23.72], [7.14, 3.247, 17.942], [9.797, 7.184, 16.427], [5.678, 9.825, 23.72], [0.228, 4.992, 19.281], [7.287, 4.039, 19.677], [3.928, 3.279, 23.348], [4.237, 10.323, 15.798], [2.815, 8.438, 19.064], [0.041, 2.762, 14.243], [2.232, 9.542, 16.284], [8.234, 7.497, 13.098], [7.458, 0.845, 15.457], [8.263, 7.156, 14.926], [3.336, 5.577, 14.621], [6.644, 1.176, 13.389], [9.536, 3.345, 19.57], [0.612, 9.11, 19.587], [6.954, 2.989, 13.429], [6.225, 9.441, 14.975], [9.803, 0.508, 11.636], [5.67, 6.665, 14.244], [6.894, 8.205, 11.861], [8.434, 2.679, 14.603], [2.28, 3.814, 16.357], [5.423, 10.046, 12.539], [5.372, 3.33, 19.791]]}, "structure_after_r2SCAN": {"cell_angstrom": [10.5, 10.5, 29.0], "elements": "O O O O O Si O Si O O O O Si O Si O Si O Si O O O O Si O Si Si Si O Si O O O Si O Si Si O Si Si O O Si O O Si O Si O O O O O O O Si Si O O O O Si O O O O O O Si O O Si O O O O Hf O Hf Hf Hf Hf O O O O O O O Hf O O O O O O Hf O Hf Hf O O O O O O Hf O O O O Hf O Hf O O O Hf O Hf O O O O Hf O O O O O Hf Hf Hf O O Hf Hf O O Hf O Hf Hf Hf Eu O Eu O Ga Eu O O O O Eu Ga O O O O O Eu Eu O", "tags": "11101000101010011001111111101001000111111101001000110011101000000100001011211122222121222121112122121111212211212121222222112212221211111211211211111111111111111111", "positions_angstrom": [[3.652, 0.811, 13.496], [2.215, 7.965, 10.07], [4.273, 5.722, 12.123], [7.817, 4.798, 7.993], [10.105, 3.782, 12.033], [1.522, 1.25, 6.242], [5.402, 3.393, 7.736], [4.64, 0.647, 6.373], [5.514, 0.682, 10.582], [2.52, 8.545, 5.422], [4.223, 4.482, 9.8], [1.077, 5.396, 6.723], [4.932, 10.373, 9.354], [9.558, 6.74, 7.954], [8.636, 4.002, 6.837], [9.272, 1.032, 9.02], [2.301, 8.392, 11.699], [3.071, 0.876, 6.128], [10.462, 2.067, 8.596], [1.214, 9.629, 11.982], [1.719, 7.18, 12.686], [7.533, 6.851, 9.603], [2.605, 2.889, 14.636], [8.859, 4.805, 11.614], [1.569, 2.267, 12.364], [1.711, 6.458, 14.13], [7.042, 8.253, 10.21], [1.106, 8.886, 6.14], [7.475, 4.05, 11.799], [4.436, 5.568, 5.741], [0.708, 10.421, 5.679], [0.633, 2.68, 9.889], [4.964, 9.688, 5.74], [10.241, 6.297, 6.535], [1.336, 2.779, 5.637], [10.427, 10.159, 12.804], [3.657, 4.482, 11.306], [8.334, 9.293, 9.936], [3.033, 2.259, 13.218], [8.982, 0.154, 10.28], [3.762, 8.812, 12.114], [9.36, 5.022, 10.068], [2.011, 4.146, 6.269], [9.389, 9.022, 13.14], [1.316, 8.785, 7.766], [4.153, 4.334, 8.221], [2.028, 4.558, 11.14], [5.995, 3.208, 6.212], [0.04, 7.7, 5.757], [4.352, 5.691, 7.362], [9.055, 6.168, 12.396], [0.818, 5.136, 14.364], [7.597, 3.036, 6.106], [9.241, 5.176, 5.867], [3.305, 10.102, 9.365], [0.985, 3.347, 11.292], [4.699, 5.729, 13.713], [9.753, 3.099, 7.578], [5.553, 4.434, 14.074], [5.626, 4.54, 5.347], [3.855, 8.33, 7.661], [4.02, 8.399, 6.031], [4.667, 7.1, 5.295], [5.421, 1.825, 5.608], [1.115, 1.322, 7.787], [5.794, 8.922, 9.434], [2.792, 3.655, 7.622], [5.012, 0.698, 7.958], [2.661, 8.774, 8.683], [3.067, 4.83, 5.227], [3.952, 3.122, 12.156], [8.626, 5.834, 8.923], [4.424, 8.455, 16.514], [5.905, 9.355, 19.287], [2.015, 2.929, 23.556], [0.485, 8.001, 17.915], [3.446, 5.001, 19.25], [9.044, 1.515, 19.994], [7.265, 9.327, 23.129], [2.014, 6.74, 22.034], [0.265, 9.328, 23.132], [0.265, 4.076, 23.131], [7.265, 7.854, 21.741], [8.653, 9.316, 19.445], [0.264, 10.578, 21.547], [10.209, 5.724, 17.181], [0.266, 2.605, 21.742], [5.516, 8.182, 23.555], [0.265, 5.328, 21.549], [6.241, 7.974, 15.684], [9.013, 10.621, 23.502], [1.937, 6.371, 19.972], [3.03, 6.157, 17.616], [1.824, 1.343, 19.963], [9.014, 2.929, 23.555], [9.504, 9.556, 16.132], [3.766, 9.326, 23.132], [7.264, 2.604, 21.741], [7.294, 7.869, 19.22], [5.514, 6.74, 22.033], [5.483, 2.055, 15.952], [8.81, 6.558, 19.836], [4.094, 0.902, 17.863], [0.487, 2.502, 16.361], [2.014, 8.18, 23.558], [1.507, 4.064, 18.884], [5.514, 1.491, 22.031], [9.015, 8.18, 23.557], [7.572, 7.596, 17.302], [3.778, 3.698, 17.694], [3.763, 5.326, 21.55], [0.252, 2.402, 19.182], [7.264, 10.577, 21.545], [5.446, 2.587, 17.903], [3.763, 10.576, 21.548], [0.124, 0.673, 14.076], [2.012, 10.622, 23.506], [2.014, 1.491, 22.032], [0.265, 7.854, 21.742], [9.015, 1.492, 22.03], [5.514, 2.931, 23.556], [5.514, 5.372, 23.508], [1.226, 7.438, 15.39], [5.614, 1.365, 19.915], [7.264, 4.076, 23.132], [3.765, 2.604, 21.742], [0.087, 0.691, 18.117], [3.764, 7.853, 21.745], [7.262, 5.327, 21.548], [2.012, 5.371, 23.508], [4.138, 10.341, 19.446], [9.015, 6.741, 22.032], [7.449, 10.927, 19.425], [7.165, 1.137, 17.679], [5.935, 6.474, 19.743], [2.499, 8.041, 17.151], [0.424, 0.409, 16.174], [9.014, 5.37, 23.505], [6.982, 3.92, 17.776], [9.679, 7.528, 16.328], [5.515, 10.622, 23.505], [0.108, 5.642, 19.13], [7.161, 4.693, 19.513], [3.765, 4.076, 23.133], [4.144, 10.783, 15.694], [2.735, 9.053, 18.911], [-0.06, 3.086, 14.231], [2.091, 9.945, 16.247], [8.246, 7.613, 13.061], [7.445, 1.2, 15.418], [8.139, 7.364, 14.886], [3.237, 5.882, 14.529], [6.551, 1.469, 13.326], [9.398, 4.033, 19.406], [0.499, 9.564, 19.518], [6.82, 3.281, 13.358], [6.194, 9.772, 14.946], [9.623, 0.609, 11.624], [5.519, 7.057, 14.131], [6.926, 8.274, 11.836], [8.318, 3.071, 14.515], [2.1, 4.272, 16.364], [5.433, 10.2, 12.534], [5.296, 3.988, 19.692]]}, "run_times": ["melt and quench of 2 cells with the learned potential PET-MAD, 64 runs (164 atoms): 2,820 to 4,438 s each on 4 vCPUs (AMD EPYC, Intel Xeon).", "r²SCAN relaxation in VASP, 128 runs (164 atoms): 998 to 4,667 s each on 16 vCPUs (AMD EPYC, Intel Xeon).", "HSE06 single point in VASP, 4 runs (164 atoms): 1,735 to 1,908 s each on 16 vCPUs (AMD EPYC, Intel Xeon)."]}